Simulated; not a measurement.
{"material": "amorphous B₆₇Si₂₃La₁₀ oxide", "family": "silicate glasses and oxynitrides", "design": {"base": "B", "second": "Si", "second_percent": 23, "third": "La", "third_percent": 10, "fourth": null, "fourth_percent": 0, "nitrogen": 0}, "nominal_atomic_percent": {"B": 25.62, "La": 3.82, "O": 61.76, "Si": 8.8}, "method": "One cell of this glass, which learned potentials quenched from the melt and DFT then relaxed. One cell's values scatter about the glass's. Springs kept the hot anions from pairing. So fast a quench leaves more disorder than a real glass has, and the composition may really crystallise or unmix. VASP then calculated the cells in r²SCAN+rVV10 at one k-point, without spin. A cell counts as relaxed if no force is over 0.15 eV/Å. A learned potential proposes how the ions follow a strain or a field, and directions in which it slides are pinned. That can leave one cell's modulus a fifth too high. The moduli are Voigt's averages, an upper bound. Neighbours are counted within 1.32 times the cation's usual distance to its three nearest anions, and their means are over the cations. The mean bond length averages each kind of bond's median. The formation energy is from the elements' crystals and molecules, whose runs had their own cutoff and k-meshes, with no correction. The electrons' responses are plain r²SCAN's. The spectrum is of independent electrons on a finer mesh, with the empty bands raised by HSE06's shift. Tauc's line is fitted where α is 30,000 to 200,000 per cm, and no gap is given where it ends well below the cells' lowest transitions. The index is at 633 nm, from ε∞ in a finite field, with that spectrum's dispersion.", "check_against_measurements": {"summary": "Against measurements on dense films and bulk glasses of oxides and oxynitrides, this method's mean error, and its root-mean-square error in a change, were: density 1% low and 5% (45 cases); Young's modulus 18% low and 21% (29 cases); index 1% high and 3% (34 cases); dielectric constant κ 3% low and 37% (76 cases); Tauc gap 13% low and 23% (31 cases, and 1 with no value). Over amorphous materials of all sorts, they were 1% high and 2% for 50 bond lengths, and 1% high and 13% for 53 coordination numbers. No formation energy or thermal conductivity was compared.", "properties": {"density": {"bar": "met", "least_change_taken_as_resolved": "12%"}, "Young's modulus": {"bar": "missed, with an error in a change of 21% (23% among films), against a bar of 11% and 64% for predicting no change", "least_change_taken_as_resolved": "26%"}, "refractive index": {"bar": "missed, with an error in a change of 4.1% among films, against a bar of 3.5% and 19% for predicting no change", "least_change_taken_as_resolved": "7%"}, "dielectric constant κ": {"bar": "missed, with an error in a change of 37% (45% among films), against a bar of 15% and 90% for predicting no change", "least_change_taken_as_resolved": "57%"}, "Tauc gap": {"bar": "missed, with an error in a change of 23%, against a bar of 9% and 39% for predicting no change", "least_change_taken_as_resolved": "26%"}, "mean bond length": {"bar": "missed, with an error in a change of 2.7% among films, against a bar of 2% and 22% for predicting no change", "least_change_taken_as_resolved": "4%"}, "mean coordination number": {"bar": "missed, with an error in a change of 13% (15% among films), against a bar of 10% and 69% for predicting no change", "least_change_taken_as_resolved": "17%"}}}, "atoms_in_the_cell": {"B": 26, "La": 4, "O": 63, "Si": 9}, "density_g_per_cm3": 2.638, "youngs_modulus_gpa": 46.122, "mean_coordination": 3.795, "mean_bond_length_angstrom": 1.687, "formation_energy_ev_per_atom": -2.776, "bulk_modulus_gpa": 32.082, "shear_modulus_gpa": 18.296, "failures": [], "structure_from_the_learned_potential": {"cubic_cell_side_angstrom": 10.956, "positions_angstrom": {"B": [[2.546, 2.722, 8.685], [7.45, 2.663, 9.206], [7.459, 8.973, 4.731], [4.673, 2.796, 2.886], [6.296, 6.923, 5.682], [9.599, 6.863, 4.555], [5.742, 0.981, 9.857], [7.587, 10.572, 8.826], [8.323, 10.378, 6.577], [0.253, 8.498, 8.174], [8.989, 7.7, 0.315], [9.586, 9.671, 9.949], [1.149, 5.539, 2.263], [2.501, 2.732, 4.073], [2.746, 6.761, 3.612], [9.746, 8.197, 2.466], [4.319, 5.572, 10.394], [7.03, 2.807, 6.913], [2.008, 4.881, 10.018], [4.208, 6.812, 7.181], [3.445, 0.463, 9.316], [0.038, 10.134, 1.108], [9.273, 3.095, 10.696], [8.788, 1.813, 1.864], [0.113, 6.407, 6.675], [6.417, 1.011, 2.623]], "La": [[10.772, 1.077, 8.266], [1.026, 2.424, 0.895], [6.713, 4.114, 0.868], [9.227, 1.658, 4.725]], "O": [[7.281, 7.868, 5.498], [0.451, 7.227, 7.711], [3.753, 3.182, 3.852], [10.124, 8.907, 8.833], [1.755, 3.233, 5.093], [6.409, 10.838, 9.476], [7.462, 10.03, 7.577], [3.781, 6.398, 2.779], [2.334, 3.548, 9.91], [7.793, 1.183, 2.648], [3.604, 10.201, 8.73], [10.708, 10.295, 10.745], [7.978, 10.114, 5.25], [9.91, 7.956, 3.797], [8.239, 3.632, 9.758], [2.379, 10.052, 3.62], [1.481, 2.948, 7.752], [1.279, 9.429, 7.968], [4.831, 9.512, 4.124], [3.834, 2.916, 8.108], [1.528, 6.226, 3.417], [5.061, 6.14, 0.447], [10.319, 2.346, 10.127], [4.009, 5.468, 7.337], [9.417, 0.168, 6.705], [8.89, 7.483, 1.677], [7.44, 3.956, 3.065], [3.352, 7.704, 7.778], [6.358, 2.229, 9.949], [9.795, 4.215, 0.547], [8.707, 8.904, 10.769], [2.334, 1.263, 9.112], [7.272, 2.487, 5.684], [0.295, 6.25, 1.439], [4.412, 0.965, 10.142], [10.114, 6.826, 5.81], [6.457, 6.191, 2.517], [6.176, 3.831, 7.375], [10.012, 1.966, 2.358], [7.177, 8.967, 3.389], [8.385, 2.29, 0.661], [10.422, 2.806, 6.38], [7.701, 2.136, 7.981], [2.988, 5.807, 10.291], [1.539, 4.305, 1.967], [4.757, 3.352, 1.671], [0.093, 0.243, 4.384], [0.96, 0.062, 1.691], [10.52, 9.203, 1.962], [5.287, 7.311, 6.514], [3.18, 9.792, 6.152], [2.013, 1.715, 3.227], [6.345, 5.718, 5.048], [5.081, 4.793, 9.568], [5.924, 10.843, 2.011], [0.71, 5.279, 9.977], [9.443, 6.65, 10.503], [0.752, 5.206, 6.546], [5.168, 8.39, 1.736], [5.567, 1.815, 3.278], [8.784, 5.886, 4.083], [8.806, 10.816, 9.414], [2.944, 7.675, 4.615]], "Si": [[5.072, 6.802, 1.938], [7.293, 5.379, 3.741], [4.769, 4.209, 8.03], [3.317, 9.258, 4.638], [0.857, 3.602, 6.393], [2.873, 9.247, 7.641], [10.527, 5.601, 0.131], [5.757, 9.453, 2.795], [1.259, 0.227, 3.354]]}}, "structure_relaxed_by_dft": {"cubic_cell_side_angstrom": 10.97, "positions_angstrom": {"B": [[2.544, 2.7, 8.706], [7.451, 2.638, 9.213], [7.482, 8.993, 4.707], [4.673, 2.875, 2.878], [6.3, 6.912, 5.646], [9.589, 6.844, 4.562], [5.739, 0.969, 9.894], [7.593, 10.58, 8.861], [8.331, 10.371, 6.61], [0.254, 8.517, 8.18], [9.008, 7.722, 0.325], [9.602, 9.712, 9.987], [1.145, 5.534, 2.29], [2.507, 2.785, 4.07], [2.76, 6.792, 3.607], [9.713, 8.245, 2.506], [4.328, 5.58, 10.395], [7.043, 2.788, 6.906], [2.005, 4.88, 10.029], [4.226, 6.806, 7.18], [3.44, 0.444, 9.354], [0.016, 10.175, 1.156], [9.278, 3.089, 10.712], [8.774, 1.816, 1.873], [0.096, 6.381, 6.704], [6.393, 1.05, 2.63]], "La": [[10.785, 1.065, 8.286], [1.007, 2.42, 0.909], [6.727, 4.158, 0.816], [9.261, 1.592, 4.729]], "O": [[7.277, 7.859, 5.425], [0.396, 7.237, 7.723], [3.744, 3.27, 3.836], [10.172, 8.974, 8.866], [1.744, 3.262, 5.09], [6.408, 10.844, 9.503], [7.479, 10.013, 7.615], [3.787, 6.468, 2.746], [2.315, 3.541, 9.919], [7.771, 1.2, 2.653], [3.602, 10.203, 8.753], [10.713, 10.331, 10.803], [7.991, 10.117, 5.278], [9.878, 7.971, 3.834], [8.252, 3.611, 9.749], [2.456, 10.09, 3.617], [1.493, 2.898, 7.744], [1.298, 9.422, 7.926], [4.886, 9.48, 4.115], [3.84, 2.901, 8.139], [1.548, 6.234, 3.427], [5.074, 6.172, 0.418], [10.338, 2.345, 10.155], [4.027, 5.462, 7.351], [9.424, 0.157, 6.738], [8.902, 7.506, 1.689], [7.435, 3.955, 3.007], [3.375, 7.707, 7.777], [6.36, 2.219, 9.969], [9.782, 4.225, 0.545], [8.715, 8.922, 10.785], [2.327, 1.248, 9.156], [7.311, 2.485, 5.672], [0.295, 6.245, 1.453], [4.406, 0.947, 10.191], [10.122, 6.748, 5.801], [6.459, 6.209, 2.509], [6.177, 3.802, 7.378], [10.011, 1.928, 2.36], [7.235, 9.053, 3.356], [8.385, 2.3, 0.665], [10.428, 2.791, 6.38], [7.685, 2.104, 7.986], [2.993, 5.799, 10.303], [1.508, 4.284, 2.007], [4.778, 3.435, 1.66], [0.179, 0.253, 4.44], [0.98, 0.059, 1.727], [10.449, 9.297, 2.032], [5.297, 7.3, 6.49], [3.239, 9.808, 6.159], [2.057, 1.735, 3.233], [6.353, 5.697, 5.028], [5.092, 4.791, 9.575], [5.887, 10.895, 2.018], [0.708, 5.281, 10.006], [9.465, 6.668, 10.532], [0.755, 5.185, 6.618], [5.23, 8.42, 1.696], [5.538, 1.867, 3.264], [8.784, 5.872, 4.056], [8.808, 10.85, 9.451], [2.956, 7.701, 4.617]], "Si": [[5.09, 6.833, 1.908], [7.293, 5.366, 3.712], [4.779, 4.194, 8.039], [3.37, 9.273, 4.644], [0.854, 3.587, 6.407], [2.9, 9.253, 7.641], [10.538, 5.601, 0.142], [5.794, 9.483, 2.767], [1.322, 0.244, 3.378]]}}, "run_times": ["melt and quench on the learned potential PET-MAD-S 1.6 (with VASP's single points, to correct its pressure), 6 runs (102 atoms): 6,392 to 7,570 s each on 4 vCPUs (AMD EPYC).", "r²SCAN+rVV10 relaxation in VASP, 6 runs (102 atoms): 527 to 1,559 s each on 16 vCPUs (AMD EPYC).", "r²SCAN response to a field in VASP, 4 runs (102 atoms): 1,150 to 2,785 s each on 16 vCPUs (AMD EPYC, Intel Xeon).", "r²SCAN+rVV10 force constants in VASP, 4 runs (102 atoms): 603 to 876 s each on 16 vCPUs (AMD EPYC).", "r²SCAN+rVV10 elastic constants in VASP, 5 runs (102 atoms): 820 to 1,484 s each on 16 vCPUs (AMD EPYC, Intel Xeon).", "HSE06 levels in VASP, 4 runs (102 atoms): 175 to 253 s each on 16 vCPUs (AMD EPYC).", "r²SCAN optical spectrum in VASP, 4 runs (102 atoms): 519 to 859 s each on 16 vCPUs (AMD EPYC, Intel Xeon).", "r²SCAN+rVV10 elastic constants in VASP, with no result: 474 s on 16 vCPUs (AMD EPYC)."]}